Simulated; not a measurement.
{"step": "Al(hfac)* → Al* + hfac*", "abbreviations": {"hfac": "hexafluoroacetylacetonate, C5HO2F6"}, "face": "Cu(111)", "about": "Part of a network of reactions for the thermal atomic layer deposition of Cu on itself. The slab was cut from the crystal at rev-vdW-DF2's lattice (a = 3.608 Å), and is 6.2 Å thick, with its lowest 50% of atoms held. In rev-vdW-DF2's tests of this slab with Cl, CO and an adatom, a finer k-mesh than the energies' moved an energy of adsorption by up to 0.02 eV (1.4%), a wider cell (where the site was the same) by 0.03 eV (2.2%), and more held layers by 0.04 eV (3.0%), where the percentages are of those energies' mean size.", "method": "Plane-wave PAW DFT in our DFT code. rev-vdW-DF2 made the structures and vibrations, from starts that learned potentials proposed, and r²SCAN+rVV10, optB88-vdW and RPBE are single points on those structures. optB88-vdW is close kin to rev-vdW-DF2, so their agreement shows little, and RPBE has no dispersion, so it binds large fragments too weakly. A star marks what is adsorbed. Each fragment is alone in its cell on a clean face, where a film that grows is crowded and rough. Energies are electronic, with no zero-point energy unless they say so. The slab is Cu100, with its lowest 50 atoms held, in a cell of 1.41 nm² by 25 Å, with a dipole correction. Its k-mesh is 2×2 shifted for structures and 3×3 shifted for energies, which are extrapolated from a Gaussian smearing of 0.2 eV. Each energy had a search for lower electronic states. rev-vdW-DF2's also tested for a magnet, and the other methods have spin only where it found one. Wavenumbers are with the slab held still, so by the reduced mass the stretch of a bond to one of its atoms is too low, by up to about half where that atom is much the lighter. Reactants and products are each at their lowest found, and apart, from runs that aren't among those timed here. Atoms count as bonded within 1.22 times the sum of their covalent radii plus 0.1 Å, and hollows of different stacking aren't told apart.", "search": "The learned potential PET-MAD began 32 scans, and refined the lowest, which it also tried at 24 other places. Another learned potential climbed from 32 copies of the lowest tops. DFT tried 4 of the lowest paths, and a lower one may exist. Moves between sites and conformers are taken to be faster than the step. One calculator jumped between all these structures, which is the likely cause of any warning on its trajectory's energy.", "known_errors": ["Against 15 barriers of small molecules on Ru, Rh, Ir and NiAl, derived from measurements (three are those of functionals that match molecular beams, one of them RPBE), the mean absolute error was 0.41 eV (46% of the mean size) in rev-vdW-DF2, 0.50 (55%) in r²SCAN+rVV10, 0.35 (39%) in optB88-vdW and 0.16 (18%) in RPBE. On average rev-vdW-DF2 put the 7 from the gas 0.56 eV (77%) too low, the 5 splittings on the surface 0.29 eV (31%) too low and the 3 recombinations 0.28 eV (22%) too high. In rev-vdW-DF2, 29 differences between them of over 0.2 eV (0.87 on average) were 58% off, and 86% had the right sign. So rev-vdW-DF2 missed our pass mark (0.2 eV and 25%, with differences under 50% off and 85% right in sign). RPBE met it. Trends between faces are barely tested. No measured case had a halogen, a precursor or a large ligand, or was on Mo or a silicide.", "In all 26 whole reactions that were checked against tabulated enthalpies (of metal halides, carbonyls and RuO₄), all four methods put the way from the gaseous precursor to the film too far uphill, by a mean 1.6 to 1.9 eV a molecule (47% to 57% of the mean size). Their spread doesn't show this error, and how it's shared among the steps is unknown.", "A random 162 steps were searched again on PET-MAD alone, about three times as hard and from another seed. In rev-vdW-DF2 its top was over 0.1 eV lower (about 14% of a typical barrier) in 24, and that much higher in 11. Only 10 of the lower ones were converged saddles that lead to the products, and those were at most 0.5 eV lower.", "As a test of the program alone, VASP made r²SCAN+rVV10 single points on the same structures for 1099 steps of smaller fragments without spin. Its barriers differed from our DFT code's by a mean 0.004 eV (0.6% of their mean size), and by at most 0.03."], "outcome": "The top is a saddle that was converged on DFT's forces, with a negative curvature along its mode. DFT relaxations from its two sides gave the structures before and after it. Those could stop at 0.05 eV/Å, so either may be a shelf and no true minimum.", "top_above_the_reactants_eV": {"rev-vdW-DF2": 2.08, "r²SCAN+rVV10": 2.08, "optB88-vdW": 1.99, "RPBE": 2.68, "range": "0.69 eV, 31% of their mean size (0.09 eV without RPBE)"}, "reaction_energy_eV": {"rev-vdW-DF2": 2.15, "r²SCAN+rVV10": 1.99, "optB88-vdW": 2.09, "RPBE": 2.89, "range": "0.90 eV, 39% of their mean size (0.16 eV without RPBE)", "signs": "agree"}, "rates": {"about": "By transition-state theory, at kT/h over the highest in free energy of the top and the two sides, with no tunnelling, diffusion or count of equivalent paths. Where two fragments meet, a constant is per site, and is to be multiplied by both coverages. The adsorbate's atoms vibrate harmonically on a rigid slab, with imaginary modes and those under 50 cm⁻¹ raised to that, which understates the entropy of what is loosely bound.", "°C": [200, 300, 400], "forward": {"rev-vdW-DF2_zero_point_change_to_the_top_eV": -0.05, "rev-vdW-DF2_prefactor_over_the_top_at_300_°C_per_s": "1.1e+13", "log10_rate_constant_per_s": {"rev-vdW-DF2": [-8.9, -4.8, -2.1], "r²SCAN+rVV10": [-8.7, -4.8, -2.1], "optB88-vdW": [-8.3, -4.3, -1.5], "RPBE": [-16.8, -11.3, -7.5], "range": [8.5, 7.0, 6.0], "range_without_RPBE": [0.6, 0.5, 0.6]}}, "backward": {"rev-vdW-DF2_zero_point_change_to_the_top_eV": 0.0, "rev-vdW-DF2_prefactor_over_the_top_at_300_°C_per_s": "2.9e+12", "log10_rate_constant_per_s": {"rev-vdW-DF2": [13.0, 13.1, 13.0], "r²SCAN+rVV10": [11.5, 11.7, 11.8], "optB88-vdW": [13.0, 13.1, 13.1], "RPBE": [13.0, 13.1, 13.1], "range": [1.5, 1.4, 1.3], "range_without_RPBE": [1.5, 1.4, 1.3]}}}, "in_rev-vdW-DF2": {"apart": {"Al(hfac)*": "Al to 3 Cu", "Al*": "Al to 3 Cu", "hfac*": "O to 2 Cu (×2)"}, "along_the_path": {"before": {"eV_against_the_top_on_the_structures_mesh": -2.11, "parting_Al1–O2_Å": 1.82, "bonded": "Al to 3 Cu"}, "top": {"eV_against_the_top_on_the_structures_mesh": 0.0, "parting_Al1–O2_Å": 3.04, "bonded": "Al to 4 Cu; O to 1 Cu (×2)"}, "after": {"eV_against_the_top_on_the_structures_mesh": -0.04, "parting_Al1–O2_Å": 3.75, "bonded": "Al to 3 Cu; O to 1 Cu (×2)"}}, "at_the_top": {"bonds_to_the_slab_Å": {"Al1–Cu(s)": [2.38, 2.41, 2.81, 2.89], "O2–Cu(s)": [2.06], "O7–Cu(s)": [2.02]}, "own_bonds_Å": {"O2–C3": 1.27, "C3–C4": 1.4, "C4–C6": 1.41, "C6–O7": 1.26, "C6–C8": 1.55, "C8–F9": 1.35, "C8–F10": 1.34, "C8–F11": 1.37, "C3–C12": 1.55, "C12–F13": 1.35, "C12–F14": 1.35, "C12–F15": 1.36}, "bader_charge_e": -0.04, "bader_charges_e": {"Al1": 0.83, "O2": -1.15, "C3": 0.82, "C4": -0.04, "C6": 0.85, "O7": -1.13, "C8": 1.73, "F9": -0.63, "F10": -0.63, "F11": -0.63, "C12": 1.73, "F13": -0.63, "F14": -0.63, "F15": -0.64}, "work_function_eV": {"clean": 5.04, "with_it": 5.05}, "d_band_centre_of_the_bonded_atoms_when_clean_eV": -2.45, "largest_move_of_a_slab_atom_Å": 0.14, "wavenumbers_cm-1": "63i 9 18 20 21 25 38 48 89 109 127 142 182 221 228 234 255 283 306 325 423 432 487 501 545 557 628 700 707 743 774 813 913 1037 1053 1068 1122 1129 1146 1200 1255 1421 1514 1562 3143", "structure_Å": "Al1 0.00 0.00 1.91; O2 0.66 -2.95 2.15; C3 0.86 -3.73 3.14; C4 2.07 -4.21 3.63; H5 2.05 -4.84 4.52; C6 3.33 -3.89 3.10; O7 3.60 -3.19 2.09; C8 4.57 -4.48 3.81; F9 4.35 -4.81 5.10; F10 5.61 -3.63 3.77; F11 4.95 -5.63 3.16; C12 -0.44 -4.14 3.88; F13 -1.19 -3.05 4.16; F14 -0.22 -4.80 5.03; F15 -1.18 -4.95 3.08; Cu(s) -0.61 -1.07 -0.12; Cu(s) -1.80 1.15 0.07; Cu(s) 1.97 -0.97 0.02; Cu(s) 0.76 1.23 -0.02; Cu(s) 0.71 -3.27 0.12; Cu(s) 3.28 -3.26 0.10"}}, "notes": ["Whatever has over nine atoms other than H is in a wider cell than the rest. Each energy is taken against its own cell's clean slab.", "In rev-vdW-DF2, optB88-vdW, RPBE the top lies below the reactants or the products, so the barrier is only the rise to the higher of those."], "run_times": ["a search for a fragment's poses with the learned potential PET-MAD (115 atoms): 1,247 s on 16 vCPUs (Intel Xeon).", "a search for a step's saddles with the learned potential PET-MAD (115 atoms): 3,167 s on 16 vCPUs (Intel Xeon).", "rev-vdW-DF2 search for a saddle and its ends in our DFT code, with the learned potential PET-MAD choosing the steps, 2 runs (115 atoms): 526 to 15,328 s each on 16 vCPUs (AMD EPYC, Intel Xeon).", "rev-vdW-DF2 relaxation of a slab in our DFT code (100 atoms): 52 s on 16 vCPUs (AMD EPYC).", "rev-vdW-DF2 single point on a slab in our DFT code, with a search for lower electronic states, 3 runs (100 to 115 atoms): 39 to 1,084 s each on 16 vCPUs (AMD EPYC, Intel Xeon).", "r²SCAN+rVV10 single point on a slab in our DFT code, with a search for lower electronic states, 2 runs (100 to 115 atoms): 264 to 645 s each on 16 vCPUs (AMD EPYC, Intel Xeon).", "optB88-vdW single point on a slab in our DFT code, with a search for lower electronic states, 2 runs (100 to 115 atoms): 189 to 194 s each on 16 vCPUs (Intel Xeon).", "RPBE single point on a slab in our DFT code, with a search for lower electronic states, 2 runs (100 to 115 atoms): 88 to 118 s each on 16 vCPUs (AMD EPYC, Intel Xeon).", "searches for saddles and their ends with a learned potential, and not DFT (115 atoms): 39 s on one shared H100.", "rev-vdW-DF2 force constants of an adsorbate by finite differences in our DFT code, 3 runs (115 atoms): 1,086 to 1,182 s each on 16 vCPUs (AMD EPYC)."]}